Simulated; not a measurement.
{"formula": "Al4Sb3As", "space_group": "P-43m", "property": "barrier to an ion's migration", "of": {"ion": "Al", "charge": 3, "mechanism": "vacancy", "path": "the easiest"}, "method": {"name": "r²SCAN+rVV10 in a supercell, on paths from nudged elastic bands in the learned potential PET-MAD", "program": "The DFT code, with UPET 0.3.1 and ASE 3.30 for the paths"}, "notes": ["The barrier is the least energy, above the lowest form of one isolated vacancy, at which the hops that were found join into an endless path. The energy to make the vacancy, its binding to other defects, and zero-point motion are left out.", "The supercell has 64 atoms and repeats every 12.1 Å, with the crystal's lattice held. The vacancy is made by removing Al³⁺, against a uniform background charge, so no polaron goes with it. A real vacancy may take a lower charge than that.", "The potential's own values and the size corrections come from structures that the learned potential PET-MAD relaxed and DFT didn't. The potential was trained on r²SCAN, and has no notion of charge.", "Each energy has its own size correction, for the strain between the defect and its periodic copies, which the potential finds in a cell of 256 atoms. By a sum over point charges, the charge's interaction with its copies makes the barrier too high by about 1.2 eV divided by the static permittivity, which wasn't calculated.", "Fixed settings of the search for hops, unless a run says otherwise: BFGS relaxes the defect's forms to 0.015 eV/Å or for 150 steps, whichever comes first. A band starts with 5 to 9 images between its ends, and has springs of 1 eV/Å² and the improved tangent. FIRE moves it to 0.3 eV/Å or for 25 steps, and then, with its top image climbing and looser limits for the others, to 0.04 eV/Å or for 80 steps. A band that passes a resting place is split there. A top image that hasn't settled is then moved on its own, by BFGS. A hop is given up if its ends relax to other places, if over 0.12 eV/Å is left on its top image, or if an atom jumps over 2.2 Å between images. In a larger cell BFGS relaxes each form and saddle to 0.01 eV/Å or for 110 steps, with a saddle kept from moving along its band. Any band still running 120 minutes into the search is stopped, and so is any relaxation at 180 minutes.", "Fixed settings of DFT's correction of a hop: it takes up to 10 quasi-Newton steps, which start from the potential's force constants and move no atom over 0.2 Å. They end once the next is predicted to change the energy by under 0.02 eV, or 0.06 after the last that is allowed, and that change is added. A saddle whose first forces reach 0.15 eV/Å (rms) is also tested by a step off it, if any step is left.", "The values leave out spin–orbit coupling.", "The remaining notes are on the crystal's structure and ground state.", "Without spin–orbit coupling, a narrow gap in r²SCAN+rVV10 of a compound of Sb, Te, Hg or Tl can be too wide as well as too narrow.", "With spin–orbit coupling a gap in r²SCAN+rVV10 is usually too narrow, so it needn't be nearer the real one than the gap without."], "caution": "Some of these results are doubtful; see the notes after them.", "values": {"barrier_eV": 1.74, "path_crosses_the_crystal": "in all three directions", "hops_calculated_in_DFT": [{"between": "two Al sites", "length_Å": 4.27, "direction": "along ⟨110⟩", "saddle_above_the_lowest_form_eV": 1.74}], "neighbours_of_the_moving_ion": {"at_the_limiting_saddle": "3 Sb at 2.58 to 2.90 Å and 2 As at 2.88 to 3.01 Å", "nearest_other_atom_there": "Al at 3.31 Å", "nearest_Sb_there_had_they_not_moved": "2.21 to 3.13 Å", "nearest_Sb_when_it_is_on_its_lattice_site": "3 at 2.65 Å"}, "size_correction_in_the_barrier_eV": -0.05, "by_the_learned_potential_alone": {"barrier_eV": 1.24, "energies_along_the_limiting_hop_without_size_correction_eV": [0.0, 0.38, 1.06, 1.17, 1.29, 1.19, 0.78, 0.2, 0.0], "limiting_hop_bows_by_Å": 0.9}}, "structure": {"cell": {"a": 6.035}, "sites": [["Al", "4e", 0.2402, 0.2402, 0.2402], ["Sb", "3c", 0, 0.5, 0.5], ["As", "1a", 0, 0, 0]], "relaxed_in": "r²SCAN+rVV10", "starting_structure": "an ordered model of a disordered alloy, made by putting other elements into a structure from the Materials Project or the Crystallography Open Database and relaxing it with the learned potential PET-OMat"}, "ground_state": {"method": "r²SCAN+rVV10", "program": "dft", "energy_above_hull_meV_per_atom": 25, "magnetic_order": "none"}, "notes_on_the_results": {"notes": ["On the potential's vacancy and saddle, r²SCAN+rVV10 found forces of 0.24 eV/Å (rms). Relaxing them in r²SCAN+rVV10 moved atoms by up to 0.42 Å. That took 3 steps for the vacancy and 7 steps for the saddle.", "In the supercell the potential has 1.29 eV for the saddle that limits its own easiest path, and on the same structures, with no atom moved, a second potential, PET-OMat, has 1.12 eV.", "The search follows a limited number of forms and hops, and can miss a lower path. Of 4 candidate hops, 3 were followed to a saddle."]}, "run_times": {"this_property": ["The learned potential PET-MAD, relaxations and nudged elastic bands for a vacancy's hops (63 atoms, at least 3 paths, minima and saddles relaxed again with 255 atoms): 2.2 min on 16 vCPUs (Intel Xeon).", "The learned potential PET-MAD, finite-difference Hessian to precondition DFT's steps, 2 runs (63 atoms): 38 to 40 s each on 4 vCPUs (Intel Xeon).", "r²SCAN+rVV10 single point, 13 runs (63 atoms, 1 k-point, charged cell): 28 to 40 s each on 4 vCPUs (AMD EPYC), summing to 6.8 min.", "Together these used 67 vCPU-minutes."]}}